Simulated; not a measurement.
{"formula": "CaGa2P2", "space_group": "P6_3/mmc", "property": "point defect", "of": {"defect": "Ge on P's site"}, "method": {"name": "HSE06 supercell at one k-point, with the atoms held where r²SCAN left them after a search in PBEsol, and corrected for its size", "program": "VASP 6.6.1, with our DFT code for the band gap and the permittivities, and pydefect 0.10.1 for the correction", "known_error": "Only two deep acceptors' levels were checked, which were 0.06 and 0.13 eV deeper than measured."}, "notes": ["Charges from +1 to −1 were calculated, in a supercell of 70 atoms whose images lie 10.2 Å apart. There, at one mean-value k-point, away from Γ, VASP relaxed eight defect structures with PBEsol, and then, with r²SCAN, the best at each charge that the defect held. A relaxation stops, often at its first step in the second functional, once it is predicted to gain under 4 meV more in the first or 8 meV in the second, and that gain is counted. One that runs out of steps may have up to 50 meV left. The size correction (after Kumagai and Oba) uses a static permittivity of 15.1 to 18.1 by axis.", "Only the nearest neighbours are listed, so longer bonds may be left out.", "A shallow level's depth isn't the hybrid's own, since the model takes its mass and permittivity from the study in r²SCAN."], "caution": "The crystal's structure or ground state is in some doubt; see the notes after the results.", "values": {"host_band_gap_eV": 0.76, "stable_charges": [0, -1], "transition_levels": [{"charges": "0/-1", "above_valence_band_eV": 0.01, "below_conduction_band_eV": 0.75, "kind": "shallow acceptor"}]}, "structure": {"cell": {"a": 3.84, "c": 16.398}, "sites": [["Ca", "2a", 0, 0, 0], ["Ga", "4f", "1/3", "2/3", 0.1754], ["P", "4f", "1/3", "2/3", 0.6155]], "relaxed_in": "r²SCAN", "starting_structure": "a calculated one from the Materials Project"}, "ground_state": {"method": "r²SCAN", "program": "our DFT code", "energy_above_hull_meV_per_atom": 0, "magnetic_order": "none"}, "notes_on_the_results": {"notes": ["VASP then ran HSE06 on two of the defect's structures and on the perfect cell, with the atoms held. Those are the states that were stable in r²SCAN or might become so, and the hybrid hasn't tested any other charge. The valence-band top is the perfect cell's highest level, moved by r²SCAN's step from its k-point to the true top, and the gap of 0.8 eV is HSE06's by our DFT code.", "As the Fermi level rises through the gap, the defect's charge goes from 0 to −1. (0/−1) is shallow: no deeper state of its hole was found, and a hydrogen-like model with a calculated band mass of 0.2 free-electron masses binds it by roughly 0.01 eV. No positive state was found to be stable in the gap.", "Counting from the valence-band top, the study from r²SCAN's energies, in the same gap, has (0/−1) shallow, about 0.01 eV from the valence-band top by a hydrogen-like model.", "At a charge of −1, it has 3 Ga at 2.44 Å and 3 Ca at 2.89 Å, where P had 3 Ga at 2.43 Å and 3 Ca at 2.92 Å.", "The remaining notes are on the crystal's structure and ground state.", "In r²SCAN, a gap as narrow as this crystal's is often half the real one, or less."]}, "run_times": {"this_property": ["Our DFT code, r²SCAN single point (10 atoms, 72 k-points): 7 s on 4 vCPUs (Intel Xeon Platinum 8488C).", "Our DFT code, HSE06 single point with band energies (10 atoms, 98 k-points, bands at 1 k-point): 38 s on 16 vCPUs (Intel Xeon).", "Our DFT code, r²SCAN single point with band energies (10 atoms, 128 k-points, bands at 4 k-points): 11 s on 4 vCPUs (Intel Xeon Platinum 8259CL).", "Our DFT code, r²SCAN DFPT Γ-point phonons, permittivity and Born charges with their ground state (10 atoms, 128 k-points, 784-point k-mesh for the density and further k-points of its own for the field's response): 45 s on 16 vCPUs (AMD EPYC).", "pydefect, finite-size charge corrections, 9 runs: 2 to 3 s each on 4 vCPUs, summing to 20 s.", "Its runs, timed or not, include those on the perfect crystal, and the semilocal search for the defect's structures."]}}